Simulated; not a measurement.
{"formula": "SrCaAg2Bi2", "space_group": "P3m1", "property": "electric field gradients and quadrupole couplings", "method": {"name": "r²SCAN+rVV10", "program": "dft", "known_error": "In our tests on 74 crystals, 83 quadrupole couplings of various elements lay typically 10% from the measured ones, and within 25% four times in five, though small ones can be far off."}, "notes": ["The gradients are for atoms at rest. Vzz is the tensor's principal value of largest size. A coupling is the size of eQVzz/h, for the isotope's tabulated quadrupole moment Q (Stone, IAEA, INDC(NDS)-0833, 2021, and for Bi arXiv:2503.19488). A site's number counts its element's sites in the structure's order. The gradients are calculated with harder PAW data than usual, which can change the gradients at elements other than Bi by about a tenth.", "Spin–orbit coupling is left out, which can move the gradients at and beside Bi. In our tests it moved some heavy elements' by next to nothing, and Bi's in Bi₂Se₃ by over half."], "caution": "The crystal's structure or ground state is in some doubt; see the notes after the results.", "values": {"sites": {"Sr": {"Vzz_1e21_V_per_m2": 0.64, "asymmetry": 0.0, "isotope": "87Sr", "quadrupole_coupling_size_MHz": 4.73, "highest_NQR_line_MHz": 0.788}, "Ca": {"Vzz_1e21_V_per_m2": 0.48, "asymmetry": 0.0, "isotope": "43Ca", "quadrupole_coupling_size_MHz": 0.473, "highest_NQR_line_MHz": 0.101}, "Ag1": {"Vzz_1e21_V_per_m2": 3.9, "asymmetry": 0.0}, "Ag2": {"Vzz_1e21_V_per_m2": 9.42, "asymmetry": 0.0}, "Bi1": {"Vzz_1e21_V_per_m2": -6.34, "asymmetry": 0.0, "Vzz_axis": "along c (towards a neighbouring Ag)", "isotope": "209Bi", "quadrupole_coupling_size_MHz": 64.7, "highest_NQR_line_MHz": 10.8}, "Bi2": {"Vzz_1e21_V_per_m2": -9.08, "asymmetry": 0.0, "Vzz_axis": "along c", "isotope": "209Bi", "quadrupole_coupling_size_MHz": 92.7, "highest_NQR_line_MHz": 15.4}}}, "structure": {"cell": {"a": 4.862, "c": 8.052}, "sites": [["Sr", "1a", 0, 0, 0], ["Ca", "1a", 0, 0, 0.4961], ["Ag", "1b", "1/3", "2/3", 0.3193], ["Ag", "1c", "2/3", "1/3", 0.7793], ["Bi", "1b", "1/3", "2/3", 0.7111], ["Bi", "1c", "2/3", "1/3", 0.2289]], "relaxed_in": "r²SCAN+rVV10", "starting_structure": "a calculated one from the Open Quantum Materials Database"}, "ground_state": {"method": "r²SCAN+rVV10", "program": "dft", "energy_above_hull_meV_per_atom": 3, "magnetic_order": "none"}, "notes_on_the_results": {"notes": ["By Löwdin's projections, Bi1's p orbital along the axis of Vzz holds 1.39 electrons, and the two across it 1.35 each on average; Bi2's p orbital along the axis of Vzz holds 1.38 electrons, and the two across it 1.34 each on average. These counts move charge from anions to cations, so they compare only between sites with like neighbours, and to about 0.03 electron. In our tests an imbalance of under 0.2 electron followed the gradient poorly.", "The remaining notes are on the crystal's structure and ground state.", "In r²SCAN+rVV10, a gap as narrow as this crystal's is often half the real one, or less.", "Spin–orbit coupling takes the ground state's density of states at the Fermi level from 0.00 to 0.03 per eV per atom."]}, "run_times": {"this_property": ["r²SCAN+rVV10 single point with electric field gradients, 2 runs (6 atoms, 800 eV cutoff): 30 s (1,352 k-points) and 54 s (2,890 k-points) on 16 vCPUs (AMD EPYC).", "r²SCAN+rVV10 single point (6 atoms, 600 k-points): 36 s on 4 vCPUs (AMD EPYC).", "Together these used 25 vCPU-minutes."]}}